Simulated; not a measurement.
{"formula": "Er4(Te4O10)(SO4)4", "space_group": "P-1", "property": "band gap", "method": {"name": "HSE06, without phonons or spin–orbit coupling, but for the values that name the coupling", "program": "our DFT code", "known_error": "In our tests on crystals other than halides to which it gave 4 to 6 eV, HSE06 missed 14 measured band gaps by 0.4 eV on average, nearly always too narrow, and 28 edges of absorption by as much, either way."}, "notes": ["HSE06's band edges were sought on its k-mesh, at points where the ground state's bands lie at or near their edges, and where its own levels pointed to a narrower gap. So a place that symmetry doesn't fix is usually taken from those bands, and is only rough.", "Real 4f levels can lie within the gap, and absorb light below it.", "Coordinates of k are in the reciprocal axes of the conventional cell.", "The remaining notes are on the crystal's structure and ground state.", "Er is calculated as trivalent, with its 4f electrons held in the core, so their moment and levels are left out. Its PAW file is pslibrary's, regenerated with an added f projector that was set by agreement with VASP.", "The ground state's values with spin–orbit coupling are our DFT code's without it, plus the changes that VASP finds in r²SCAN, since our DFT code can't add it with our PAW files that hold 4f electrons in the core."], "values": {"band_gap_eV": 5.17, "gap_type": "direct", "valence_top_at": "near k = (0.44, 0.3, −0.02)", "conduction_bottom_at": "near k = (0.44, 0.3, −0.02)", "least_direct_gap_eV": 5.17, "band_gap_with_spin_orbit_eV": 5.14, "least_direct_gap_with_spin_orbit_eV": 5.14}, "structure": {"cell": {"a": 5.372, "b": 8.255, "c": 13.288, "alpha": 88.66, "beta": 87.47, "gamma": 72.76}, "sites": [["Er", "2i", 0.0953, 0.2305, 0.3794], ["Er", "2i", 0.2344, 0.2251, 0.8737], ["Te", "2i", 0.4494, 0.5731, 0.3637], ["Te", "2i", 0.4582, 0.4454, 0.1163], ["S", "2i", 0.1136, 0.0843, 0.1262], ["S", "2i", 0.269, 0.0778, 0.6212], ["O", "2i", 0.0512, 0.1888, 0.2183], ["O", "2i", 0.1303, 0.5883, 0.1325], ["O", "2i", 0.105, 0.9819, 0.893], ["O", "2i", 0.1497, 0.1657, 0.7144], ["O", "2i", 0.1532, 0.1968, 0.043], ["O", "2i", 0.1519, 0.9443, 0.5973], ["O", "2i", 0.2188, 0.2065, 0.5387], ["O", "2i", 0.2549, 0.5649, 0.577], ["O", "2i", 0.3095, 0.4023, 0.3317], ["O", "2i", 0.3551, 0.9443, 0.139], ["O", "2i", 0.3905, 0.4061, 0.9621], ["O", "2i", 0.4091, 0.4189, 0.7728], ["O", "2i", 0.4478, 0.9941, 0.3679]], "relaxed_in": "r²SCAN", "starting_structure": "a measured one from the Crystallography Open Database"}, "ground_state": {"method": "r²SCAN", "program": "our DFT code", "energy_above_hull_meV_per_atom": 0, "band_gap_eV": 4.25, "band_gap_with_spin_orbit_eV": 4.22, "magnetic_order_without_4f_moments": "none"}, "notes_on_the_results": {"notes": ["The gap with spin–orbit coupling is HSE06's, less the 0.03 eV that the coupling takes from the gap in VASP's r²SCAN on this structure. That is only an estimate. The least direct gap with it is estimated in the same way. The coupling can't be added in our DFT code, since our PAW files with 4f electrons in the core are only scalar-relativistic."]}, "run_times": {"this_property": ["Our DFT code, HSE06 single point with band energies (38 atoms, 16 k-points, bands at 7 k-points): 7.0 min on 32 vCPUs (AMD EPYC)."]}}